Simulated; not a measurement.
{"material": "amorphous AlLaO₃ on GaN", "family": "amorphous insulators on GaN and silicon carbide", "design": {"channel": "GaN", "host": "Al", "guest": "La", "share": 0.5, "nitrogen": 0}, "what": "one cell of amorphous AlLaO₃", "formula": "Al21La21O63", "method": "Quenched from the melt with the learned potential PET-MAD, which also gave the vibrations, and relaxed with its cell in r²SCAN (our DFT code). The gap with vibrations is from one snapshot, so its difference from the gap at rest is noisy. A gap is at Γ. It passes over one filled level for every 20 anions, and up to as many empty ones that are spread over fewer than ten atoms. The optical permittivity is from r²SCAN in VASP.", "check_against_measurements": {"summary": "Barriers for holes were compared with 18 photoemission values from three groups, mostly of simple oxides on GaN. A change of insulator within one group's values was 0.63 eV off, against 1.03 eV for predicting no change, but among the metal oxides alone it was hardly better than predicting no change. Barriers for electrons failed the same check (1.6 eV off, no better than no change), and oxynitrides, the interface's own dipole and the other properties are unchecked.", "properties": {"barrier for holes": {"bar": "missed, with an error in a change of 0.63 eV, where 0.5 was allowed and predicting no change gives 1.03", "least_change_taken_as_resolved": "0.65 eV"}}, "failed": {"barrier for electrons": "an error in a change of 1.63 eV, against a bar of 0.50 and 1.60 for predicting no change"}}, "known_limit": "Against 12 measured cases on GaN and SiC, ten of this method's conduction edges were within about 0.8 eV, as often high as low. MgO's was about 3 eV too low, and that of an oxide of Al and Ti 1.5 eV too high. So a change in the barrier for electrons between insulators was no better than predicting none.", "caveats": ["By our own rule, a cell is partly crystallised if its cations' strongest Bragg peak is over half a perfect crystal's. Glassy ones have 0.15 to 0.4 of it, and some lie between.", "The hybrid's gaps of these glasses can miss those of real films by about 2 eV either way. Silica's is 9.9 eV against a measured 8.9 (Afanas'ev and Stesmans, 2000), and MgO's barriers on GaN are 2.3 eV for holes and 0.1 for electrons, against a measured 1.2 and 2.8 (Supardan and colleagues, 2019)."], "quench_ps": 14.1, "partly_crystallised": false, "density_g_cm3": 4.745, "optical_permittivity_zz": 3.444, "gap_ev": {"r2scan": 4.089, "hse06": 5.112, "dielectric_dependent_pbe0": 6.223, "dielectric_dependent_pbe0_with_vibrations": 5.99}, "cations": {"Al": {"anions_around": 4.048, "median_bond_angstrom": 1.761}, "La": {"anions_around": 6.667, "median_bond_angstrom": 2.49}}, "largest_force_left_ev_angstrom": 0.033, "structure_from_learned_potential": {"lattice_angstrom": [[11.598, 0.0, 0.0], [0.0, 11.598, 0.0], [0.0, 0.0, 11.598]], "sites_fractional": [["O", 0.9738, 0.9786, 0.262], ["Al", 0.3738, 0.913, 0.5636], ["Al", 0.2954, 0.124, 0.7575], ["La", 0.5336, 0.8493, 0.329], ["Al", 0.4474, 0.6119, 0.8271], ["O", 0.1864, 0.2211, 0.4514], ["O", 0.5531, 0.1338, 0.9188], ["Al", 0.6629, 0.1922, 0.3375], ["O", 0.4243, 0.7535, 0.8726], ["O", 0.4514, 0.6112, 0.6775], ["Al", 0.1537, 0.7153, 0.5536], ["O", 0.9968, 0.0252, 0.0397], ["O", 0.2601, 0.8194, 0.5509], ["Al", 0.4697, 0.3162, 0.2096], ["O", 0.7802, 0.8971, 0.1433], ["O", 0.7642, 0.5042, 0.5191], ["O", 0.9467, 0.9834, 0.8129], ["O", 0.7771, 0.4746, 0.274], ["O", 0.7653, 0.6809, 0.0115], ["Al", 0.1143, 0.7425, 0.1243], ["O", 0.3528, 0.4047, 0.4929], ["O", 0.5791, 0.5421, 0.8798], ["Al", 0.2292, 0.2527, 0.3063], ["O", 0.7844, 0.0838, 0.9524], ["O", 0.6459, 0.0426, 0.3424], ["O", 0.3508, 0.505, 0.8828], ["O", 0.1107, 0.6149, 0.6579], ["La", 0.2224, 0.9229, 0.3184], ["O", 0.5885, 0.7286, 0.1637], ["O", 0.9736, 0.7821, 0.0732], ["O", 0.1849, 0.392, 0.2736], ["La", 0.6164, 0.5316, 0.1179], ["La", 0.3782, 0.7796, 0.0699], ["La", 0.3438, 0.5703, 0.3194], ["O", 0.5083, 0.8573, 0.6118], ["O", 0.3898, 0.9842, 0.4313], ["O", 0.6716, 0.6762, 0.681], ["O", 0.1521, 0.1355, 0.7222], ["La", 0.1891, 0.0755, 0.0442], ["O", 0.462, 0.9526, 0.1544], ["Al", 0.0482, 0.2393, 0.7525], ["La", 0.9795, 0.1671, 0.3484], ["O", 0.9697, 0.3527, 0.1556], ["O", 0.9272, 0.7169, 0.8306], ["O", 0.3783, 0.2453, 0.7205], ["O", 0.3427, 0.7654, 0.2802], ["La", 0.6976, 0.9899, 0.5431], ["Al", 0.5388, 0.7082, 0.6013], ["O", 0.6235, 0.8798, 0.9656], ["La", 0.0126, 0.9906, 0.6333], ["La", 0.8731, 0.3804, 0.9233], ["Al", 0.9306, 0.0845, 0.9209], ["O", 0.1947, 0.6907, 0.0061], ["O", 0.5101, 0.6628, 0.4552], ["La", 0.4811, 0.9426, 0.8262], ["La", 0.1474, 0.4155, 0.5387], ["O", 0.096, 0.5855, 0.1941], ["Al", 0.6868, 0.1295, 0.8483], ["O", 0.0837, 0.7775, 0.281], ["O", 0.8025, 0.2318, 0.2845], ["La", 0.8879, 0.6581, 0.6348], ["La", 0.1421, 0.5626, 0.8582], ["O", 0.36, 0.0265, 0.6608], ["O", 0.1718, 0.6097, 0.4375], ["O", 0.0834, 0.3841, 0.7361], ["La", 0.5533, 0.4679, 0.4915], ["Al", 0.6895, 0.7951, 0.0741], ["O", 0.6218, 0.2506, 0.4733], ["O", 0.6647, 0.0204, 0.7455], ["Al", 0.0977, 0.4366, 0.153], ["O", 0.3927, 0.5766, 0.1176], ["O", 0.8924, 0.0349, 0.4754], ["Al", 0.8224, 0.3551, 0.1942], ["Al", 0.8568, 0.4897, 0.4011], ["La", 0.6187, 0.0568, 0.1072], ["Al", 0.9121, 0.6752, 0.9766], ["Al", 0.066, 0.6374, 0.3323], ["Al", 0.9306, 0.9232, 0.1277], ["O", 0.953, 0.3786, 0.4497], ["O", 0.9768, 0.54, 0.9788], ["O", 0.5087, 0.4473, 0.2792], ["La", 0.7864, 0.8637, 0.8258], ["Al", 0.6654, 0.5391, 0.7518], ["O", 0.1668, 0.1357, 0.2324], ["O", 0.4356, 0.354, 0.0635], ["La", 0.8896, 0.8413, 0.3805], ["O", 0.7031, 0.8283, 0.4349], ["O", 0.0013, 0.2152, 0.897], ["O", 0.742, 0.3762, 0.0664], ["O", 0.7194, 0.2677, 0.8062], ["Al", 0.3344, 0.466, 0.0315], ["O", 0.5903, 0.2301, 0.2098], ["O", 0.3769, 0.2385, 0.2986], ["O", 0.1901, 0.4222, 0.033], ["O", 0.3154, 0.0559, 0.891], ["La", 0.5068, 0.3285, 0.8456], ["O", 0.8338, 0.865, 0.6366], ["O", 0.6015, 0.4181, 0.6802], ["La", 0.7884, 0.3237, 0.6174], ["La", 0.3933, 0.202, 0.5087], ["O", 0.1984, 0.8908, 0.1197], ["O", 0.8117, 0.4941, 0.76], ["O", 0.0302, 0.8019, 0.5297], ["O", 0.9318, 0.6222, 0.397], ["O", 0.9371, 0.1955, 0.6598]]}, "structure_after_r2scan": {"lattice_angstrom": [[11.874, -0.234, -0.035], [-0.234, 11.277, 0.011], [-0.035, 0.011, 11.743]], "sites_fractional": [["O", 0.9651, 0.9742, 0.2676], ["Al", 0.3798, 0.9179, 0.56], ["Al", 0.2847, 0.118, 0.7517], ["La", 0.5392, 0.8507, 0.3204], ["Al", 0.4423, 0.6117, 0.831], ["O", 0.1943, 0.2138, 0.4528], ["O", 0.5543, 0.1296, 0.9182], ["Al", 0.6652, 0.1897, 0.3334], ["O", 0.4417, 0.7523, 0.8929], ["O", 0.4186, 0.6281, 0.6881], ["Al", 0.1591, 0.7197, 0.5527], ["O", 0.9855, 0.0205, 0.0406], ["O", 0.2686, 0.821, 0.5308], ["Al", 0.4714, 0.3141, 0.206], ["O", 0.7782, 0.8993, 0.1427], ["O", 0.7983, 0.5016, 0.5301], ["O", 0.9081, 0.9811, 0.8179], ["O", 0.7793, 0.4586, 0.3031], ["O", 0.7632, 0.6853, 0.9987], ["Al", 0.1122, 0.7483, 0.1261], ["O", 0.3509, 0.4099, 0.4812], ["O", 0.5701, 0.5302, 0.8652], ["Al", 0.231, 0.2525, 0.3103], ["O", 0.7888, 0.1358, 0.9541], ["O", 0.6437, 0.0374, 0.3449], ["O", 0.3463, 0.5024, 0.8914], ["O", 0.1129, 0.622, 0.6618], ["La", 0.2325, 0.931, 0.3228], ["O", 0.5915, 0.7233, 0.1536], ["O", 0.9704, 0.7757, 0.0812], ["O", 0.1839, 0.3937, 0.2812], ["La", 0.6023, 0.5316, 0.0927], ["La", 0.3696, 0.7782, 0.0778], ["La", 0.3498, 0.5637, 0.3326], ["O", 0.5097, 0.857, 0.6008], ["O", 0.398, 0.0017, 0.4351], ["O", 0.6514, 0.6729, 0.6773], ["O", 0.1419, 0.1289, 0.7236], ["La", 0.1751, 0.0873, 0.0395], ["O", 0.4846, 0.9471, 0.1453], ["Al", 0.0543, 0.2419, 0.7685], ["La", 0.9774, 0.1711, 0.3399], ["O", 0.9682, 0.3553, 0.1726], ["O", 0.9253, 0.7219, 0.8307], ["O", 0.3647, 0.2463, 0.7097], ["O", 0.3488, 0.7712, 0.2828], ["La", 0.6949, 0.9773, 0.5371], ["Al", 0.5185, 0.6995, 0.603], ["O", 0.6404, 0.8924, 0.9585], ["La", 0.9909, 0.9936, 0.6442], ["La", 0.8603, 0.3688, 0.9196], ["Al", 0.9225, 0.0853, 0.9245], ["O", 0.1871, 0.6968, 0.0057], ["O", 0.506, 0.651, 0.4579], ["La", 0.4761, 0.9492, 0.8329], ["La", 0.1604, 0.4072, 0.5434], ["O", 0.0994, 0.5878, 0.1926], ["Al", 0.6851, 0.1327, 0.8463], ["O", 0.0913, 0.783, 0.2842], ["O", 0.799, 0.219, 0.2686], ["La", 0.91, 0.6499, 0.6452], ["La", 0.1434, 0.5606, 0.8626], ["O", 0.3561, 0.0138, 0.672], ["O", 0.175, 0.6081, 0.4409], ["O", 0.1043, 0.3851, 0.7421], ["La", 0.6124, 0.4833, 0.4498], ["Al", 0.6907, 0.7983, 0.0668], ["O", 0.6323, 0.2551, 0.4649], ["O", 0.6635, 0.0223, 0.7421], ["Al", 0.1, 0.4338, 0.1604], ["O", 0.3829, 0.5724, 0.1237], ["O", 0.887, 0.0514, 0.4854], ["Al", 0.8219, 0.3589, 0.1985], ["Al", 0.882, 0.4786, 0.4099], ["La", 0.636, 0.0638, 0.1029], ["Al", 0.9103, 0.6748, 0.9738], ["Al", 0.0787, 0.6372, 0.3311], ["Al", 0.9256, 0.9178, 0.1335], ["O", 0.9692, 0.3641, 0.4523], ["O", 0.9706, 0.5357, 0.969], ["O", 0.5191, 0.4514, 0.2685], ["La", 0.7603, 0.8345, 0.8081], ["Al", 0.6582, 0.53, 0.7394], ["O", 0.164, 0.1379, 0.2307], ["O", 0.4354, 0.3511, 0.061], ["La", 0.8956, 0.8321, 0.3913], ["O", 0.7078, 0.8178, 0.4203], ["O", 0.0179, 0.2107, 0.912], ["O", 0.7475, 0.3933, 0.0734], ["O", 0.6915, 0.2785, 0.7999], ["Al", 0.3291, 0.4583, 0.0365], ["O", 0.5876, 0.229, 0.2116], ["O", 0.3745, 0.2436, 0.2943], ["O", 0.1875, 0.4108, 0.0417], ["O", 0.31, 0.0694, 0.8918], ["La", 0.4909, 0.3207, 0.8384], ["O", 0.8334, 0.8504, 0.6228], ["O", 0.5947, 0.4223, 0.6482], ["La", 0.7798, 0.3123, 0.6218], ["La", 0.4068, 0.2199, 0.5051], ["O", 0.1993, 0.8978, 0.1221], ["O", 0.8008, 0.4929, 0.7627], ["O", 0.0403, 0.8103, 0.5379], ["O", 0.948, 0.6181, 0.3947], ["O", 0.9243, 0.2128, 0.7007]]}, "run_times": ["r²SCAN and HSE06 on the channel's crystal in our DFT code (4 atoms): 11 s on 16 vCPUs (Intel Xeon).", "melt, quench and vibrations of the glass with PET-MAD, 6 runs (105 atoms): 854 to 948 s each on 4 vCPUs (Intel Xeon).", "r²SCAN relaxation of the glass in our DFT code, 6 runs (105 atoms): 147 to 746 s each on 16 vCPUs (AMD EPYC, Intel Xeon).", "levels of the glass in our DFT code, once with HSE06 and twice with dielectric-dependent PBE0, 6 runs (105 atoms): 318 to 396 s each on 16 vCPUs (AMD EPYC, Intel Xeon).", "melt and quench of the insulator on the channel with PET-MAD, 10 runs (287 atoms): 740 to 1,982 s each on 16 vCPUs (AMD EPYC, Intel Xeon).", "r²SCAN relaxation of the stack in our DFT code, 10 runs (377 atoms): 359 to 1,280 s each on 16 vCPUs (AMD EPYC, Intel Xeon)."]}